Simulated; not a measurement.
{"formula": "C8H15N3S", "space_group": "P-1", "property": "Bader charges", "method": {"name": "r²SCAN+rVV10, with Bader's analysis of the density", "program": "our DFT code", "known_error": "In our tests on over 100 crystals, our DFT code's and VASP's mean charges of an element differed by 0.01 e in the median, and by about 0.3 e at most, in perchlorates, where our DFT code's match a calculation with all the electrons."}, "notes": ["Sites are numbered by element in the order of the structure's list, and are given only where an element's atoms differ by 0.05 e or more.", "A Bader charge is not an oxidation state: in a salt it's usually smaller, and in an alloy it also counts how the atoms share the space.", "Our own script averages the atoms' charges, and gives any maximum of the density on a bond between two like atoms of a non-metal or metalloid to those atoms.", "The remaining notes are on the crystal's structure and ground state.", "In a crystal of molecules, the gap in r²SCAN+rVV10 was typically 35 to 45% narrower than by G₀W₀ in our tests."], "structure": {"cell": {"a": 5.858, "b": 7.961, "c": 10.659, "alpha": 82.79, "beta": 88.25, "gamma": 69.46}, "sites": [["C", "2i", 0.036, 0.3728, 0.2632], ["C", "2i", 0.0648, 0.7324, 0.9326], ["C", "2i", 0.1085, 0.7206, 0.4107], ["C", "2i", 0.1645, 0.6503, 0.8105], ["C", "2i", 0.1555, 0.0943, 0.0928], ["C", "2i", 0.2654, 0.2113, 0.2834], ["C", "2i", 0.3569, 0.1282, 0.161], ["C", "2i", 0.386, 0.4785, 0.8356], ["H", "2i", 0.0148, 0.6332, 0.9978], ["H", "2i", 0.1014, -0.0091, 0.1509], ["H", "2i", 0.1654, 0.0413, 0.5753], ["H", "2i", 0.2106, 0.7575, 0.9799], ["H", "2i", 0.2189, 0.7524, 0.7502], ["H", "2i", 0.2448, 0.2063, 0.6414], ["H", "2i", 0.2231, 0.0412, 0.0038], ["H", "2i", 0.2247, 0.1089, 0.3502], ["H", "2i", 0.3277, 0.4613, 0.4001], ["H", "2i", 0.3408, 0.3768, 0.9], ["H", "2i", 0.4105, 0.2415, 0.3268], ["H", "2i", 0.4251, 0.2198, 0.0986], ["H", "2i", 0.4519, 0.4191, 0.7489], ["H", "2i", 0.5115, 0.0024, 0.1836], ["H", "2i", 0.533, 0.5068, 0.8791], ["N", "2i", 0.011, 0.4744, 0.6949], ["N", "2i", 0.1163, 0.161, 0.6122], ["N", "2i", 0.1608, 0.5555, 0.374], ["S", "2i", 0.3297, 0.7728, 0.4788]], "relaxed_in": "r²SCAN+rVV10", "starting_structure": "a measured one from the Crystallography Open Database"}, "values": {"mean_charges_e": {"C": 0.21, "H": 0.1, "N": -1.01, "S": -0.16}, "charges_of_unlike_sites_e": {"C1": 0.67, "C2": 0.02, "C3": 0.89, "C4": 0.05, "C5": 0.02, "C6": -0.02, "C7": 0.03, "C8": -0.02, "H1": -0.01, "H2": 0.0, "H3": 0.48, "H4": 0.0, "H5": 0.02, "H6": 0.47, "H7": 0.0, "H8": 0.06, "H9": 0.47, "H10": 0.0, "H11": 0.01, "H12": -0.01, "H13": 0.04, "H14": 0.0, "H15": 0.0, "N1": -0.83, "N2": -1.3, "N3": -0.89}, "mean_basin_volumes_Å3": {"C": 8.1, "H": 6.0, "N": 14.5, "S": 29.9}}, "ground_state": {"method": "r²SCAN+rVV10", "program": "our DFT code", "energy_above_hull_meV_per_atom": 135, "magnetic_order": "none"}, "notes_on_the_results": {"notes": ["The remaining notes are on the crystal's structure and ground state.", "Its volume ends 6% smaller than in the measured structure from which it began. The calculation leaves out thermal and zero-point expansion."]}, "run_times": {"this_property": ["Our DFT code, r²SCAN+rVV10 single point with Bader charges (54 atoms, 96 k-points): 39 s on 16 vCPUs (Intel Xeon)."]}}